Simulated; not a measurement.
{"fragment": "SiF2", "formula": "SiF2", "face": "hexagonal MoSi₂(10-11)", "about": "Part of a network of reactions for the thermal atomic layer deposition of MoSi2 on itself. The slab was cut from the crystal at rev-vdW-DF2's lattice (a = 4.612, c = 6.600 Å), and is 6.8 Å thick, with its lowest 45% of atoms held and Si outermost. In rev-vdW-DF2 it had the lowest surface energy, by only 0.7%, of 24 endings of 6 low-index faces that aren't polar, each in its smallest cell, at chemical potentials midway between those of the film's equilibria with its two neighbouring solids. In rev-vdW-DF2's tests of this slab with Cl, CO and an adatom, a finer k-mesh than the energies' moved an energy of adsorption by up to 0.02 eV (1.5%), a wider cell (where the site was the same) by 0.02 eV (1.3%), and more held layers by 0.03 eV (2.0%), where the percentages are of those energies' mean size. The solid MoSi2 of a cycle's reactions is the usual form, against which this one's static energy is +0.028 eV an atom in rev-vdW-DF2. The film is taken to be this form of the crystal, though it may grow in another, or be amorphous.", "method": "Plane-wave PAW DFT. rev-vdW-DF2 made the structures and vibrations, from starts that learned potentials proposed, and r²SCAN+rVV10, optB88-vdW and RPBE are single points on those structures. optB88-vdW is close kin to rev-vdW-DF2, so their agreement shows little, and RPBE has no dispersion, so it binds large fragments too weakly. A star marks what is adsorbed. Each fragment is alone in its cell on a clean face, where a film that grows is crowded and rough. Energies are electronic, with no zero-point energy unless they say so. The slab is Mo18Si42, with its lowest 27 atoms held, in a cell of 1.07 nm² by 22.5 Å, with a dipole correction. Its k-mesh is 2×2 shifted for structures and 3×3 for energies, which are extrapolated from a Gaussian smearing of 0.2 eV. Each energy had a search for lower electronic states. rev-vdW-DF2's also tested for a magnet, and the other methods have spin only where it found one. Free molecules and solids were relaxed in rev-vdW-DF2 too, in cells and meshes of their own, and each method has one cutoff for them and the slab. Atoms count as bonded within 1.22 times the sum of their covalent radii plus 0.1 Å, and hollows of different stacking aren't told apart. Wavenumbers are with the slab held still, so by the reduced mass the stretch of a bond to one of its atoms is too low, by up to about half where that atom is much the lighter.", "search": "The learned potential PET-MAD relaxed 112 starts, which were made by docking it at random sites. It then tried 64 changes to the lowest. Another learned potential relaxed 144 more starts. DFT relaxed 5 of the proposed structures.", "known_errors": ["Against 9 binding energies of H, O and small molecules on Ru, Rh and Ir, derived from measurements, the mean absolute error was 0.33 eV (29% of the mean size) in rev-vdW-DF2, 0.49 (43%) in r²SCAN+rVV10, 0.33 (29%) in optB88-vdW and 0.29 (25%) in RPBE. In rev-vdW-DF2, all of them were too strong. RPBE's error is mostly that of NH₃ and two alkanes, which it binds too weakly or not at all. In rev-vdW-DF2, 7 differences between them of over 0.2 eV (0.61 on average) were 25% off, and 100% had the right sign. So rev-vdW-DF2 missed our pass mark (0.2 eV and 25%, with differences under 50% off and 85% right in sign). Trends between faces are barely tested. No measured case had a halogen, a precursor or a large ligand, or was on Mo or a compound.", "A random 75 early fragments were searched again, about three times as hard and from another seed. In rev-vdW-DF2 that found a state over 0.1 eV lower (3% of a mean formation energy) in 6 of them, by at most 0.8 eV. The larger ones among them had had about 50 to 65 starts on PET-MAD, where later ones have 112."], "first_starts_that_became_something_else_on_PET-MAD": {"SiF* + F*": 9}, "adsorption_energy_eV": {"reaction": "SiF2(g) → SiF2*", "rev-vdW-DF2": -2.14, "r²SCAN+rVV10": -2.57, "optB88-vdW": -2.11, "RPBE": -1.65, "range": "0.92 eV, 43% of their mean size (0.46 eV without RPBE)", "signs": "agree"}, "formation_energy_eV": {"reaction": "2 HF(g) + SiH4(g) → SiF2* + 3 H2(g)", "rev-vdW-DF2": -3.24, "r²SCAN+rVV10": -3.43, "optB88-vdW": -3.3, "RPBE": -2.54, "range": "0.89 eV, 28% of their mean size (0.19 eV without RPBE)", "signs": "agree"}, "desorption": {"about": "Whole, by detailed balance with an ideal gas, assuming that every collision sticks with no barrier, on 15 sites a nm². It may react sooner. The adsorbate's atoms vibrate harmonically on a rigid slab, with imaginary modes and those under 50 cm⁻¹ raised to that, which understates the entropy of what is loosely bound.", "°C": [200, 300, 400], "rev-vdW-DF2_zero_point_change_on_adsorbing_eV": 0.06, "free_energy_of_adsorption_at_10_Pa_eV": {"rev-vdW-DF2": [-0.84, -0.58, -0.33], "r²SCAN+rVV10": [-1.27, -1.01, -0.76], "optB88-vdW": [-0.81, -0.55, -0.3], "RPBE": [-0.35, -0.1, 0.15]}, "log10_rate_constant_per_s": {"rev-vdW-DF2": [-4.9, -1.2, 1.4], "r²SCAN+rVV10": [-9.5, -5.0, -1.8], "optB88-vdW": [-4.6, -0.9, 1.7], "RPBE": [0.2, 3.1, 5.1], "range": [9.7, 8.1, 6.9], "range_without_RPBE": [4.9, 4.1, 3.5]}}, "in_rev-vdW-DF2": {"bonded": "Si to 1 Mo and 1 Si", "bonds_to_the_slab_Å": {"Si2–Mo(s)": [2.45], "Si2–Si(s)": [2.47]}, "own_bonds_Å": {"F1–Si2": 1.61, "Si2–F3": 1.61}, "bader_charge_e": -0.09, "bader_charges_e": {"F1": -0.86, "Si2": 1.63, "F3": -0.86}, "work_function_eV": {"clean": 5.07, "with_it": 5.33}, "d_band_centre_of_the_bonded_atoms_when_clean_eV": -0.1, "largest_move_of_a_slab_atom_Å": 0.48, "wavenumbers_cm-1": "41 104 111 167 192 262 364 809 843", "poses_and_their_eV_above_it_on_the_structures_mesh": [["Si to 1 Mo and 1 Si", 0.0], ["Si to 2 Mo and 3 Si", 0.28], ["Si to 1 Mo and 2 Si", 0.41], ["Si to 2 Si", 0.48]], "structure_Å": "F1 0.00 0.00 2.33; Si2 0.42 -1.02 1.16; F3 1.17 -2.18 2.00; Mo(s) 0.87 -0.48 -1.18; Si(s) -1.62 -1.98 0.13"}, "run_times": ["a search for a fragment's poses with the learned potential PET-MAD (63 atoms): 315 s on 16 vCPUs (Intel Xeon).", "relaxations with a learned potential, and not DFT (63 atoms): 18 s on one shared H100.", "rev-vdW-DF2 relaxation of a slab, 6 runs (60 to 63 atoms): 35 to 138 s each on 16 vCPUs (AMD EPYC, Intel Xeon).", "rev-vdW-DF2 single point on a slab, with a search for lower electronic states, 3 runs (60 to 63 atoms): 17 to 202 s each on 16 vCPUs (AMD EPYC).", "r²SCAN+rVV10 single point on a slab, with a search for lower electronic states, 2 runs (60 to 63 atoms): 55 to 61 s each on 16 vCPUs (AMD EPYC).", "optB88-vdW single point on a slab, with a search for lower electronic states, 2 runs (60 to 63 atoms): 36 to 101 s each on 16 vCPUs (Intel Xeon).", "RPBE single point on a slab, with a search for lower electronic states, 2 runs (60 to 63 atoms): 19 to 34 s each on 16 vCPUs (AMD EPYC, Intel Xeon).", "rev-vdW-DF2 force constants of an adsorbate by finite differences in the DFT code (63 atoms): 122 s on 16 vCPUs (AMD EPYC)."]}